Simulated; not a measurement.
{"material": "amorphous SiO₂/largely crystalline HfO₂ with an oxide layer of 75% Sn and 25% Na", "family": "dipole layers between amorphous silica and largely crystalline hafnia", "design": {"dopant": "Na", "codopant": "Sn", "share": 75}, "added_cations_1e14_per_cm2": {"Na": 1.81, "Sn": 5.44}, "method": "Learned potentials made this structure. NEP89 quenched the two films, and PET-MAD relaxed them, and then, with every mass set to 25 u, melted the middle of the stack at 5000 K, held it at 3200 K for 4.5 ps, cooled it to 1400 K in 9 ps and then to 100 K, and relaxed it. r²SCAN at 500 eV (PAW, Γ point, dipole correction) then relaxed it for up to 12 steps, towards 0.12 eV/Å. Atoms tagged 0 stayed where the potentials put them, and those tagged 2 moved as one body. The undoped stacks' and crystalline oxides' values were calculated beforehand in the DFT code, with the same PAW files. A threshold shift is the vacuum step of a blank, which is the same stack with a layer of HfO₂, less this stack's.", "check_against_measurements": "This method missed its check: for six elements, differences between mean shifts were 0.32 V off, where 0.25 was allowed and predicting no change gives 0.44. That supports a large change's direction, and not its size. The other quantities are unchecked. No measured shift was compared for Na. No measured shift was compared for Sn.", "limits": "There is no silicon channel, gate metal or fixed charge, and the layer was put at the interface by hand. The potentials have no explicit long-range electrostatics. PET-MAD's energies favour large dipoles more than r²SCAN's do, so it probably exaggerates differences between layers. The slab's free faces can set its gap. The melt's height is fixed by an assumed volume for each oxide, which the added thickness mostly repeats.", "note": "This is one small glass. Its step scatters from glass to glass by 0.6 to 1.2 V, depending on the layer, so only the mean of many is a prediction. A state's shares are as the DFT code divides it among the atoms, and another division would give other shares.", "zero_of_the_shifts": "The blank only adds HfO₂ to HfO₂, which should shift nothing, yet its vacuum step lies 0.26 ± 0.05 V from that of the stack with no layer, for an unknown cause. So the zero of these shifts is unsure by about that much, and those from the blank were mostly more negative than the measured ones.", "threshold_shift_of_all_cells_V": {"mean": -0.454, "standard_error": 0.077, "cells": 123, "mean_from_the_stack_with_no_layer": -0.196}, "r2SCAN": {"vacuum_step_hafnia_less_silica_eV": -1.167, "slab_gap_eV": 2.25, "highest_filled_state_shares": {"O": 0.92, "Si": 0.07, "Hf": 0.0, "Na": 0.01, "Sn": 0.0}, "lowest_empty_state_shares": {"O": 0.6, "Si": 0.04, "Hf": 0.04, "Na": 0.01, "Sn": 0.32}, "threshold_shift_V": -0.418, "largest_force_left_eV_per_angstrom": 0.045, "dopants": {"Na": {"effective_coordination_number": 3.98, "oxygen_bond_angstrom": 2.318, "share_of_its_oxygens_on_Si": 0.89, "share_of_its_oxygens_on_Hf": 0.0}, "Sn": {"effective_coordination_number": 4.39, "oxygen_bond_angstrom": 1.984, "share_of_its_oxygens_on_Si": 0.52, "share_of_its_oxygens_on_Hf": 0.33}}, "Si_O_Si_bridges": 41, "oxygens_on_one_Si": 14, "O_O_bonds": 0}, "structure_from_the_learned_potentials": {"cell_angstrom": [10.5, 10.5, 29.0], "elements": "O O Si O O O O Si O O O Si O O O Si O Si Si O O O O O O O Si O Si Si O O O Si O O Si O Si O Si O O O O Si O O Si O Si O O O O Si O O Si O O Si Si O O Si Si O Si Si O O O Hf O Hf O Hf Hf Hf Hf Hf O O O O O Hf O O O O O O O Hf O Hf O Hf O Hf O O Hf O Hf O Hf O O O Hf O O O O Hf O O O O O Hf O Hf Hf O O O Hf O Hf O O O O Hf O Hf O O O O Na Sn O O Sn O O Sn Sn Na O O O Sn O O O O Sn O O", "tags": "011101100111100111110100110110010101000001100110000011000111101100001101111222121222221211121211222122211122121111222122121211211211111122222121111111111111111111111", "positions_angstrom": [[8.967, 6.445, 8.475], [0.016, 1.784, 13.233], [9.603, 2.552, 14.358], [9.787, 9.752, 13.106], [9.405, 0.626, 8.361], [8.405, 1.485, 14.71], [9.281, 4.801, 10.574], [9.169, 3.607, 6.606], [5.308, 5.463, 5.647], [3.202, 2.742, 16.245], [5.72, 9.746, 10.951], [4.164, 9.878, 14.464], [3.799, 9.291, 12.989], [7.286, 8.563, 8.239], [1.901, 3.538, 7.888], [0.185, 0.402, 12.43], [7.253, 8.746, 12.902], [2.069, 4.293, 9.303], [9.44, 10.367, 9.791], [2.88, 9.614, 10.18], [4.008, 9.13, 7.728], [3.647, 4.647, 9.296], [6.119, 5.39, 8.08], [0.86, 5.498, 9.148], [1.472, 4.909, 12.873], [5.154, 2.868, 14.598], [3.455, 10.267, 8.723], [7.175, 5.462, 12.404], [3.125, 10.177, 11.779], [6.698, 5.622, 6.528], [3.082, 10.198, 5.566], [6.411, 1.965, 10.933], [2.336, 0.606, 7.899], [7.152, 9.12, 11.327], [7.866, 4.524, 6.181], [4.853, 6.942, 12.91], [9.377, 0.523, 6.734], [7.292, 7.122, 6.172], [1.704, 3.716, 6.285], [3.676, 7.601, 5.432], [1.979, 0.696, 6.305], [1.702, 10.418, 12.447], [3.886, 8.726, 15.64], [3.804, 6.419, 7.612], [4.608, 0.813, 9.246], [2.567, 3.874, 12.231], [8.134, 10.25, 10.706], [8.884, 2.026, 6.282], [8.414, 7.812, 9.149], [9.402, 3.874, 8.191], [4.685, 5.792, 8.803], [0.396, 0.261, 6.157], [1.926, 3.509, 10.739], [10.463, 2.903, 15.707], [2.661, 4.949, 5.722], [9.754, 5.168, 9.096], [0.123, 4.007, 5.924], [2.77, 2.805, 13.408], [3.6, 2.313, 14.726], [4.898, 6.6, 10.197], [7.654, 7.718, 10.576], [7.172, 8.71, 6.605], [1.469, 6.52, 12.651], [4.007, 1.018, 11.678], [8.358, 9.813, 6.236], [4.127, 9.036, 6.111], [3.829, 6.07, 6.029], [2.122, 2.226, 5.729], [4.187, 6.266, 11.643], [5.348, 0.878, 10.704], [5.762, 9.239, 5.939], [9.748, 8.781, 9.342], [9.12, 4.614, 17.921], [7.496, 3.241, 18.156], [9.28, 2.116, 18.283], [3.796, 9.514, 22.033], [0.295, 5.633, 23.513], [2.043, 1.678, 23.136], [3.888, 8.465, 18.176], [7.292, 4.27, 22.043], [5.513, 5.826, 19.395], [2.045, 6.93, 23.141], [9.034, 5.681, 21.561], [7.296, 8.078, 23.568], [9.032, 0.43, 21.55], [0.294, 8.076, 23.564], [3.882, 9.748, 19.888], [0.294, 4.267, 22.038], [6.241, 6.376, 15.398], [2.404, 7.164, 17.401], [7.202, 1.807, 19.776], [5.547, 8.4, 21.752], [5.292, 4.283, 17.863], [2.043, 5.68, 21.558], [0.425, 7.193, 19.413], [0.177, 8.653, 17.918], [7.292, 2.825, 23.566], [7.294, 9.516, 22.033], [9.041, 3.154, 21.749], [9.118, 5.962, 19.404], [9.043, 8.4, 21.749], [0.293, 9.515, 22.034], [7.289, 0.383, 23.507], [1.862, 4.631, 17.834], [7.299, 8.362, 18.086], [0.287, 10.128, 19.845], [9.04, 1.68, 23.135], [5.542, 3.154, 21.752], [2.179, 0.498, 19.447], [5.546, 5.682, 21.559], [3.986, 1.684, 19.162], [7.284, 7.012, 19.631], [0.204, 3.402, 17.579], [6.546, 1.422, 17.452], [3.796, 0.38, 23.506], [2.046, 3.151, 21.746], [0.294, 2.824, 23.558], [8.883, 0.583, 19.497], [5.541, 0.431, 21.548], [3.795, 8.075, 23.563], [3.716, 5.186, 15.402], [2.044, 8.401, 21.749], [0.224, 8.69, 15.967], [5.546, 6.929, 23.146], [7.278, 9.692, 19.844], [3.4, 3.301, 18.109], [5.542, 1.676, 23.136], [0.298, 4.636, 19.938], [3.699, 4.505, 19.87], [0.286, 0.383, 23.506], [5.666, 0.563, 19.33], [3.317, 0.712, 14.787], [1.992, 5.906, 19.424], [5.534, 7.16, 17.85], [7.73, 9.186, 15.855], [1.55, 2.15, 18.538], [7.291, 5.634, 23.523], [9.043, 6.931, 23.145], [3.791, 2.823, 23.565], [3.794, 4.267, 22.04], [2.041, 0.428, 21.553], [7.244, 4.528, 19.796], [3.794, 5.633, 23.515], [3.746, 7.048, 19.642], [1.274, 7.809, 9.93], [9.293, 8.671, 14.641], [7.284, 3.688, 16.246], [8.775, 6.849, 14.082], [5.599, 4.542, 15.738], [9.078, 3.89, 13.634], [5.69, 10.383, 14.478], [9.145, 5.449, 12.434], [2.974, 6.952, 15.491], [6.466, 3.292, 12.587], [8.997, 9.8, 18.004], [5.562, 9.647, 17.864], [9.022, 7.301, 17.804], [6.714, 6.946, 13.606], [2.099, 9.641, 18.013], [1.69, 7.253, 14.062], [3.977, 4.668, 11.973], [10.483, 0.551, 10.796], [6.994, 0.591, 15.712], [2.636, 6.866, 11.54], [0.049, 6.871, 11.989]]}, "structure_after_r2SCAN": {"cell_angstrom": [10.5, 10.5, 29.0], "elements": "O O Si O O O O Si O O O Si O O O Si O Si Si O O O O O O O Si O Si Si O O O Si O O Si O Si O Si O O O O Si O O Si O Si O O O O Si O O Si O O Si Si O O Si Si O Si Si O O O Hf O Hf O Hf Hf Hf Hf Hf O O O O O Hf O O O O O O O Hf O Hf O Hf O Hf O O Hf O Hf O Hf O O O Hf O O O O Hf O O O O O Hf O Hf Hf O O O Hf O Hf O O O O Hf O Hf O O O O Na Sn O O Sn O O Sn Sn Na O O O Sn O O O O Sn O O", "tags": "011101100111100111110100110110010101000001100110000011000111101100001101111222121222221211121211222122211122121111222122121211211211111122222121111111111111111111111", "positions_angstrom": [[8.967, 6.445, 8.475], [0.042, 1.868, 13.114], [9.613, 2.633, 14.221], [9.735, 9.834, 12.891], [9.405, 0.626, 8.361], [8.504, 1.492, 14.623], [9.272, 4.795, 10.563], [9.169, 3.607, 6.606], [5.308, 5.463, 5.647], [3.317, 2.883, 16.052], [5.731, 9.78, 10.938], [4.201, 10.009, 14.302], [3.8, 9.326, 12.891], [7.286, 8.563, 8.239], [1.901, 3.538, 7.888], [0.201, 0.48, 12.33], [7.272, 8.821, 12.874], [2.064, 4.301, 9.284], [9.468, 10.373, 9.767], [2.858, 9.626, 10.154], [4.008, 9.13, 7.728], [3.645, 4.649, 9.291], [6.119, 5.39, 8.08], [0.86, 5.498, 9.148], [1.352, 5.0, 12.754], [5.139, 2.966, 14.299], [3.455, 10.267, 8.723], [7.127, 5.537, 12.303], [3.102, 10.226, 11.718], [6.698, 5.622, 6.528], [3.082, 10.198, 5.566], [6.431, 1.988, 10.882], [2.336, 0.606, 7.899], [7.173, 9.184, 11.286], [7.866, 4.524, 6.181], [4.788, 7.008, 12.871], [9.377, 0.523, 6.734], [7.292, 7.122, 6.172], [1.704, 3.716, 6.285], [3.676, 7.601, 5.432], [1.979, 0.696, 6.305], [1.702, 10.462, 12.424], [3.95, 8.857, 15.471], [3.804, 6.419, 7.612], [4.608, 0.813, 9.246], [2.469, 3.951, 12.168], [8.151, 10.296, 10.66], [8.884, 2.026, 6.282], [8.414, 7.812, 9.149], [9.402, 3.874, 8.191], [4.685, 5.792, 8.803], [0.396, 0.261, 6.157], [1.883, 3.503, 10.694], [10.473, 3.132, 15.51], [2.661, 4.949, 5.722], [9.754, 5.168, 9.096], [0.123, 4.007, 5.924], [2.657, 2.874, 13.321], [3.613, 2.396, 14.537], [4.874, 6.638, 10.173], [7.66, 7.754, 10.581], [7.172, 8.71, 6.605], [1.386, 6.616, 12.534], [3.995, 1.061, 11.641], [8.358, 9.813, 6.236], [4.127, 9.036, 6.111], [3.829, 6.07, 6.029], [2.122, 2.226, 5.729], [4.116, 6.338, 11.597], [5.354, 0.913, 10.69], [5.762, 9.239, 5.939], [9.751, 8.781, 9.328], [9.039, 4.976, 17.556], [7.478, 3.564, 17.866], [9.279, 2.503, 18.071], [3.756, 9.869, 21.679], [0.255, 5.988, 23.159], [2.003, 2.032, 22.782], [3.849, 8.798, 17.836], [7.252, 4.625, 21.689], [5.484, 6.16, 19.068], [2.005, 7.284, 22.787], [8.994, 6.035, 21.207], [7.256, 8.433, 23.214], [8.992, 0.784, 21.196], [0.254, 8.43, 23.21], [3.844, 10.08, 19.538], [0.254, 4.622, 21.684], [6.176, 6.476, 15.271], [2.376, 7.441, 17.122], [7.15, 2.164, 19.499], [5.507, 8.754, 21.398], [5.31, 4.547, 17.581], [2.003, 6.034, 21.204], [0.392, 7.537, 19.092], [0.123, 9.019, 17.616], [7.252, 3.18, 23.212], [7.254, 9.871, 21.679], [9.0, 3.508, 21.395], [9.075, 6.307, 19.06], [9.003, 8.754, 21.395], [0.253, 9.87, 21.68], [7.248, 0.738, 23.153], [1.861, 4.961, 17.482], [7.242, 8.681, 17.766], [0.235, 10.463, 19.484], [9.0, 2.034, 22.781], [5.502, 3.508, 21.398], [2.144, 0.826, 19.102], [5.505, 6.037, 21.205], [3.95, 2.013, 18.893], [7.246, 7.337, 19.309], [0.175, 3.782, 17.35], [6.634, 1.656, 17.234], [3.755, 0.735, 23.152], [2.006, 3.505, 21.392], [0.254, 3.178, 23.204], [8.821, 0.923, 19.152], [5.501, 0.785, 21.194], [3.754, 8.429, 23.209], [3.661, 5.29, 15.202], [2.004, 8.755, 21.395], [0.161, 8.981, 15.674], [5.506, 7.284, 22.792], [7.226, 10.026, 19.498], [3.368, 3.62, 17.851], [5.502, 2.031, 22.782], [0.256, 4.955, 19.546], [3.663, 4.864, 19.536], [0.246, 0.737, 23.152], [5.626, 0.898, 19.014], [3.319, 0.804, 14.66], [1.972, 6.275, 19.059], [5.492, 7.494, 17.552], [7.612, 9.285, 15.635], [1.533, 2.51, 18.263], [7.251, 5.988, 23.169], [9.003, 7.285, 22.791], [3.751, 3.177, 23.211], [3.754, 4.621, 21.686], [2.001, 0.782, 21.199], [7.218, 4.874, 19.479], [3.754, 5.987, 23.161], [3.713, 7.394, 19.329], [1.294, 7.823, 9.764], [9.191, 8.792, 14.423], [7.251, 3.796, 15.916], [8.754, 6.902, 13.998], [5.543, 4.62, 15.46], [8.967, 3.88, 13.437], [5.701, 10.582, 14.239], [9.108, 5.525, 12.374], [3.028, 7.09, 15.259], [6.711, 3.29, 12.501], [8.942, 10.178, 17.627], [5.509, 10.0, 17.495], [8.988, 7.66, 17.508], [6.682, 7.014, 13.496], [2.06, 9.974, 17.663], [1.626, 7.344, 13.942], [3.869, 4.761, 11.94], [10.541, 0.602, 10.698], [6.974, 0.731, 15.535], [2.578, 6.947, 11.449], [-0.028, 6.974, 11.872]]}, "run_times": ["melt and quench of 2 cells with the learned potential PET-MAD, 64 runs (165 atoms): 2,116 to 9,102 s each on 4 vCPUs (AMD EPYC, Intel Xeon).", "r²SCAN relaxation, 128 runs (165 atoms): 138 to 1,027 s each on 16 vCPUs (AMD EPYC, Intel Xeon).", "HSE06 single point, 4 runs (165 atoms): 750 to 912 s each on 16 vCPUs (Intel Xeon)."]}